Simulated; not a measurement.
{"formula": "BaMoF6", "space_group": "R-3", "property": "relaxed structure and formation energy", "method": {"name": "r²SCAN+U (U = 2.7 eV on Mo)", "program": "dft", "known_error": "On oxides and halides with a U in our tests, it missed measured formation enthalpies by 0.03 eV per atom and volumes by 1% on average. Its competing phases and elements may have used any of our builds. Put on one zero, their energies agreed within 0.13 meV per atom in nine of ten, but about one magnetic run in fifty ended in another state."}, "notes": ["The energies of the metals with a U, and of O₂, F₂ and Cl₂, each have a shift that is fitted to measured formation enthalpies.", "In our tests on fluorides of Cr and Co, the method favoured the metal's higher valence by about 0.2 eV per metal atom, which bears on the energy above the hull.", "The formation energy is relative to bcc Ba, Mo's fitted energy and F₂'s fitted energy.", "The gap in r²SCAN+U may be too narrow, but a U on Mo or W can also open a gap in a crystal that is really a metal.", "r²SCAN+U can choose the wrong magnetic order, or give one to a crystal that really has none."], "caution": "Some of these results are doubtful; see the notes after them.", "values": {"formation_energy_eV_per_atom": -3.304, "energy_above_hull_meV_per_atom": 66, "band_gap_eV": 1.93, "gap_is_direct": false, "least_direct_gap_eV": 2.02, "density_g_per_cm3": 4.07, "volume_Å3_per_atom": 17.73, "magnetic_order": "ferromagnetic", "kind_of_order_is_decided_in_this_method": false, "net_moment_μB_per_formula_unit": 2.0, "dimensions_of_bonding": 3, "is_polar": false, "nearest_neighbours_Å": {"Mo–F": 1.97, "Ba–F": 2.62}, "neighbours": {"Ba": "6 F at 2.62 Å [BaF₆ octahedron]", "Mo": "6 F at 1.97 Å [MoF₆ octahedron, angles 87 to 93°]", "F": "1 Mo at 1.97 Å and 1 Ba at 2.62 Å"}, "lowest_mixture_of_other_formulas": [{"formula": "BaMoF7", "space_group": "P2_1/m", "share_of_atoms": 0.562, "formation_energy_eV_per_atom": -3.233, "structure_is_by_analogy": true}, {"formula": "BaMoF5", "space_group": "P2_12_12_1", "share_of_atoms": 0.438, "formation_energy_eV_per_atom": -3.424, "structure_is_by_analogy": true}], "energy_above_that_mixture_meV_per_atom": 13}, "structure": {"cell": {"a": 5.494, "c": 16.28}, "sites": [["Ba", "3a", 0, 0, 0], ["Mo", "3b", 0, 0, 0.5], ["F", "18f", -0.0393, 0.2625, 0.5733]], "relaxed_in": "r²SCAN+U (U = 2.7 eV on Mo)", "before_relaxation": {"source": "a guess, made by putting other elements into another crystal's structure, and relaxing or resizing it with learned potentials", "space_group": "R-3", "cell": {"a": 5.994, "c": 15.917}, "sites": [["Ba", "3a", 0, 0, 0], ["Mo", "3b", 0, 0, 0.5], ["F", "18f", 0.0215, 0.2761, 0.5719]]}}, "notes_on_the_results": {"notes": ["DFT reaches this structure both by itself and after a learned potential has taken the relaxation's first steps. No distortion of lower symmetry was looked for, except any that an order of spins or orbitals brings, so the crystal may be unstable against one.", "The hull is built from a list of measured and predicted phases of these elements, in the same method. Most of those were relaxed by a learned potential and then loosely by DFT, which in a few left the potential's cell as it was. Where a further search of such a phase's structure and magnetic order ended lower and lowers the hull, that result counts.", "The lowest orders that were compared lie within 1 meV per magnetic atom of each other, so in this method the crystal would order only below about 10 K, if at all, unless other pairs of spins couple more strongly.", "In a separate calculation of its elastic constants at 0 K, a strain lowered the structure's energy, so it came out mechanically unstable. These values are for it undistorted.", "Through its 6 F, Ba shares corners with 6 Mo. Through its 6 F, Mo shares corners with 6 Ba.", "The crystal lies 66 meV per atom above another structure of this formula, one built by analogy with a form of BaCrF₆, in space group P-1. That structure has a formation energy of −3.370 eV per atom and 14.5 Å³ per atom, and is listed with 8 atoms in its primitive cell. On its own mesh of k-points, that structure's gap is 2.0 eV in r²SCAN+U (a full calculation may find another magnetic order, and a gap that differs by about 1 eV).", "The magnetic order is undecided, since the lowest states are too close to rank with confidence.", "The gap depends on the order: in r²SCAN+U and on the same k-points, another state, with opposed spins and no net moment, has a gap that is 0.11 eV wider.", "Occupations of the d shells' natural orbitals, out of 1 for each spin, with U = 2.7 eV on Mo: Mo, majority 0.97 × 2, 0.29 × 2, 0.22 and minority 0.27 × 2, 0.18, 0.14 × 2.", "The electrons with a U may settle in several states, and this is the lowest that a search found in this cell.", "The band gap is indirect, from the zone-boundary point k = (0, 0, 1.5) to Γ. Both edges of the gap belong to the majority spin. The least direct gap within one spin lies at a point near k = (0.14, 0.06, 1). Here k is in the reciprocal axes of the conventional cell."]}, "run_times": {"relaxation_and_ground_state": ["The learned potential PET-MAD, first guess at the structure, which DFT may not use (8 atoms): 14 s on 4 vCPUs (AMD EPYC).", "r²SCAN+U single point, 14 runs (spin-polarised): from 6 s (8 atoms, 50 k-points, light settings) to 21 s (16 atoms, 32 k-points, light settings) on 4 vCPUs (AMD EPYC), summing to 2.7 min.", "r²SCAN+U single point, 4 runs (spin-polarised): from 11 s (8 atoms, 392 k-points) to 16 s (16 atoms, 64 k-points, light settings) on 16 vCPUs (AMD EPYC), summing to 53 s.", "r²SCAN+U search for the lowest filling of the orbitals, 3 runs (8 atoms, spin-polarised, light settings): from 5 s (25 k-points) to 27 s (16 k-points) on 4 vCPUs (AMD EPYC), summing to 56 s.", "r²SCAN+U relaxation, 4 runs (8 atoms, spin-polarised): from 12 s (81 k-points, 2 steps) to 25 s (4×4×4 k-mesh, 8 steps) on 4 vCPUs (AMD EPYC), summing to 69 s.", "r²SCAN+U relaxation, 2 runs (16 atoms, spin-polarised): 9 s (49 k-points, 2 steps) and 15 s (32 k-points, 9 steps) on 16 vCPUs (AMD EPYC).", "r²SCAN+U single point (8 atoms, 50 k-points, light settings): 5 s on 4 vCPUs (AMD EPYC).", "r²SCAN+U single point with band energies, 2 runs (8 atoms, 392 k-points, spin-polarised): 12 s (bands at 63 k-points) and 13 s (bands at 89 k-points) on 16 vCPUs (AMD EPYC).", "Together these used 48 vCPU-minutes."]}}